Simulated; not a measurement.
{"formula": "SrNi5As3", "space_group": "Cmcm", "property": "orbital make-up of the electronic states", "method": {"name": "r²SCAN, with Löwdin's projections of the states", "program": "our DFT code", "known_error": "In our tests on 61 crystals, our DFT code and VASP agreed within 0.05 eV on a centre and 1 point on a share nine times in ten, but another choice of orbitals often changes a share by 10 to 60% of itself, and typically moves a centre by 0.1 eV, or by 0.3 for an early metal's d and 0.7 for a metal's p."}, "notes": ["Our DFT code projects the states on free atoms' orbitals, made orthogonal by Löwdin's method, and our own script averages over energy, so counts and shares are approximate.", "A shell's centre is the mean energy of the middle 80% of its filled states, over all its element's atoms, and its marks are the means around their 10% and 90% points. Its count includes its share of the bonds, so a formally empty shell has one too.", "Energies are from the Fermi level, and states are counted down to −12 eV, or −17 for As 4s and As 4p. A shell may have gaps between its marks, so its centre is a mean and needn't be a level. Weight in a distant band can pull a mark far out, and the centre too.", "Densities of states are of both spins, and are converged to about 5%, except beside narrow peaks and in dips. Those at the Fermi level are averaged over about 0.1 eV, so beside a steep edge they take in its tail.", "The rest of the states lies in shells that aren't named, such as most elements' outer s, or in no orbital, as between the atoms. Most metals' empty p shells aren't projected on, so their neighbours' counts and shares take in part of that weight.", "The empty d shell of Sr is projected on for the shares, and not for the counts.", "The d shell of Sr is wide enough to take in part of the neighbours' states, so its weight at the Fermi level can be too high."], "structure": {"cell": {"a": 3.731, "b": 12.141, "c": 11.845}, "sites": [["Sr", "4c", 0, 0.1649, 0.25], ["Ni", "4a", 0, 0, 0], ["Ni", "8f", 0, 0.1927, 0.5669], ["Ni", "8f", 0, 0.4526, 0.1445], ["As", "4c", 0, 0.8874, 0.25], ["As", "8f", 0, 0.3786, 0.5401]], "relaxed_in": "r²SCAN", "starting_structure": "a calculated one from the Materials Project"}, "values": {"filled_shells": {"Ni 3d": {"electrons_per_atom": 8.9, "centre_eV": -2.12, "lower_mark_eV": -4.1, "upper_mark_eV": -0.9}, "As 4s": {"electrons_per_atom": 1.7, "centre_eV": -12.34, "lower_mark_eV": -13.5, "upper_mark_eV": -8.1}, "As 4p": {"electrons_per_atom": 4.0, "centre_eV": -4.69, "lower_mark_eV": -6.8, "upper_mark_eV": -1.6}}, "states_at_the_fermi_level_per_eV_per_atom": 0.51, "mean_states_per_eV_per_atom_in_ranges_from_the_fermi_level": {"−1.5 to 0 eV": 1.07, "−0.3 to 0 eV": 0.53, "0 to 0.3 eV": 0.54, "0 to 1.5 eV": 0.43}, "shares_at_the_fermi_level_percent": {"Ni 3d": 65, "As 4p": 22, "Sr 4d": 6, "As 4s": 2, "the rest": 5}, "states_at_the_fermi_level_per_eV_per_atom_of_its_element": {"Sr 4d": 0.26, "Ni 3d": 0.6, "As 4s": 0.028, "As 4p": 0.34}}, "ground_state": {"method": "r²SCAN", "program": "our DFT code", "energy_above_hull_meV_per_atom": 0, "magnetic_order": "none"}, "notes_on_the_results": {"notes": ["Within 1.5 eV of the Fermi level the density of states, per eV and atom and averaged over about 0.1 eV, is highest (3.04) at the lower end of that range. Within 1.5 eV of the Fermi level it is lowest (0.24) at the upper end of that range."]}, "run_times": {"this_property": ["Our DFT code, r²SCAN single point with density of states, 2 runs (18 atoms, 300 k-points, 1,944-point k-mesh for the density of states): 1.8 to 1.9 min each on 16 vCPUs (AMD EPYC).", "Of these, the runs added for the analysis of the shells (methods run: r²SCAN) used 28 vCPU-minutes.", "Of these, the runs added for the analysis of the Fermi level (methods run: r²SCAN) used 30 vCPU-minutes.", "A calculation may also rest on runs that weren't added for it."]}}